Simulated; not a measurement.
{"formula": "Cs3TeO4F", "space_group": "P-43m", "property": "effective masses", "method": {"name": "r²SCAN+rVV10 without spin–orbit coupling or phonons, as the bare bands' conductivity masses, averaged over each edge's carriers at 300 K", "program": "The DFT code and BoltzTraP2 26.3.1", "known_error": "We have no test on bands as narrow as its holes', whose masses depend strongly on the functional, and whose real carriers often hop as small polarons, while in our tests the electrons' masses of 12 semiconductors were 8% off HSE06's."}, "notes": ["The distance to the next band is the least at one k-point, among the states within 0.1 eV of the edge.", "Spin–orbit coupling on its heavy atoms can change the masses markedly.", "The remaining notes are on the crystal's structure and ground state.", "The gap in r²SCAN+rVV10 is typically 20 to 30% too narrow, by our tests."], "caution": "Some of these results are doubtful; see the notes after them.", "values": {"electron_mass_mₑ": 0.73, "electron_density_of_states_mass_mₑ": 0.7, "effective_density_of_conduction_states_at_300_K_per_cm3": 1.5e+19, "conduction_bottom_at": "Γ", "distance_to_the_next_conduction_band_eV": 2.95, "hole_mass_mₑ": 3.4, "hole_density_of_states_mass_mₑ": 22, "effective_density_of_valence_states_at_300_K_per_cm3": 2.6e+21, "valence_top_at": "X", "distance_to_the_next_valence_band_eV": 0.0}, "structure": {"cell": {"a": 6.117}, "sites": [["Cs", "3c", 0, 0.5, 0.5], ["Te", "1a", 0, 0, 0], ["O", "4e", 0.1719, 0.1719, 0.1719], ["F", "1b", 0.5, 0.5, 0.5]], "relaxed_in": "r²SCAN+rVV10", "starting_structure": "a calculated one, made by putting other elements into a structure from the Materials Project or the Crystallography Open Database and relaxing it with the learned potential PET-OMat"}, "ground_state": {"method": "r²SCAN+rVV10", "program": "dft", "energy_above_hull_meV_per_atom": 23, "magnetic_order": "none"}, "notes_on_the_results": {"notes": ["Two bands meet at the valence top, to within 5 meV.", "HSE06 puts the valence top at Γ, so the holes' masses may differ from these."]}, "run_times": {"this_property": ["r²SCAN+rVV10 single point with band energies, 3 runs (9 atoms, 54 k-points): from 6 s (bands at 8 k-points) to 8 s (bands at 1 k-point) on 4 vCPUs, summing to 21 s.", "r²SCAN+rVV10 single point with band energies, 4 runs (9 atoms, 54 k-points): from 8 s (bands at 320 k-points) to 20 s (bands at 93 k-points) on 16 vCPUs, summing to 55 s.", "BoltzTraP2, band interpolation and Boltzmann transport (9 atoms, 7 bands, 334 irreducible k-points): 8 s on 4 vCPUs (AMD EPYC).", "Together these used 17 vCPU-minutes."]}}